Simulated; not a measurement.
{"defect": "a dangling bond on Si, backed by two Si and one Ge", "passivant": "N in place of the Si", "place": "0.9 Å into the Si₀.₇₅Ge₀.₂₅ from interface 2, strained Si₀.₇₅Ge₀.₂₅(110) under SiO₂", "stack": "SiO₂ on strained Si₀.₇₅Ge₀.₂₅(110)", "series": ["one dangling bond's passivants (at H125, a dangling bond on Si, backed by two Si and one Ge) in a stack of SiO₂ on strained Si₀.₇₅Ge₀.₂₅(110), by the passivant", "N in place of the Si on the dangling bonds in a stack of SiO₂ on strained Si₀.₇₅Ge₀.₂₅(110)"], "model": "The clean cell has 231 atoms and is 10.9 × 11.5 Å in the plane. It repeats 19 Å of Si₀.₇₅Ge₀.₂₅ and 12 Å of amorphous SiO₂, with no vacuum. In the plane the Si₀.₇₅Ge₀.₂₅ has r²SCAN's lattice constant of Si (a = 5.444 Å). The alloy has its share of Ge in each plane, at random, but its atoms that bond to the film's anions are all Si, and so are those that bear H. Its band edges are those of a 16-atom cell, which in r²SCAN lay within 0.06 eV (about 10% of the gap) of the mean of six random 64-atom ones. The film is one small, fully bonded network of about 2.3 g/cm³, which stands in for the glass. The channel's atoms with one, two and three bonds to O number 10, 1 and 0 at interface 1, and 10, 0 and 0 at interface 2. The cell has the bonds of a model of SiO₂ on Si(110). That is one of 48 networks that were annealed by switching bonds under a model of springs, with six H atoms on chosen sorts of site. The learned potential PET-MAD relaxed the lowest, and r²SCAN chose among eight for a low energy, a clean gap, a small field in the channel and a usual density. The cell was aged until 47 anneals and pushes with PET-MAD proposed nothing that r²SCAN put 0.01 eV lower. r²SCAN then relaxed its atoms and its period. A real interface has many local structures, and this is only one.", "method": "Plane-wave PAW DFT in our DFT code, with waves that fade out about a cutoff of 510 eV and end at 561, the one k-point (¼, ¼, ¼) and 0.01 eV of Gaussian smearing. The meta-GGA r²SCAN and the screened hybrid HSE06 each relaxed all the atoms, at a fixed lattice. The learned potential PET-MAD, which knows no charge, relaxed 10 starts of the bare defect and 17 with the passivant, and proposed their forms. Rough neutral single points, and then the relaxed states' orbitals, suggested which charges could be stable with the Fermi level between about -1.6 and 2.5 eV on HSE06's scale below. No charge past ±4 was tried, nor past ±2 in a cell that differs from the clean one only by an O atom or an added H. r²SCAN relaxed the likeliest forms, and any that were built by rule, with the charge +1, 0 or −1 when bare and +1, 0, −1 or −2 with the passivant. HSE06 relaxed the lowest of them, and further starts. Each charge's lowest state was then solved again with a free spin and a search for lower electronic states. A charge counts only if it stays at the defect, and its periodic images are removed by this study's own solution of Komsa and Pasquarello's model for layered dielectrics. The single points are only of the charges that HSE06 holds. So small a cell can't show a shallow level. A layer's band edges are calculated apart, in the same functional on a k-mesh, and lined up by the potential at its inner atoms. They are the bulk material's, and lack a thin layer's confinement, though a monolayer's are those of the lone sheet. A crystal's have r²SCAN's shift from spin–orbit coupling, which nothing else has, and a glass's lie in the tails of its bands. No energy has vibrations or temperature.", "known_errors": "Against 10 measured activation energies of H₂'s reaction with dangling bonds and of the H's loss, with zero-point terms, HSE06 was 0.35 eV off on average (16% of their size). That missed our marks, but beat predicting no change between like cases. The others' mean misses were: HISS 0.36 eV (17%), r²SCAN 0.39 eV (18%). At the Si and Ge of a channel, its barriers counted from H₂ in the gas were on average 0.33 eV too low (21%), and its energies to free an H atom 0.48 eV too high (18%). Some of the measured barriers count from H₂ dissolved in the oxide, which could move that first error by 0.1 eV (6%) either way. Those are all in Si, SiGe, SiC or SiO₂, and no other material's, passivant's or step's energy was checked. r²SCAN's anharmonic X–H stretches were on average 2.6% from 12 measured ones, some of them on free surfaces. That failed our check, as it did no better between like cases than predicting no change. Against 10 measured levels of dangling bonds at Si and SiC under SiO₂, HSE06 was 0.58 eV off on average (28% of the gap). That failed our check, as it did no better between like cases than predicting no change. On Si its +1/0 levels were on average 0.31 eV too low (28%), and its 0/−1 levels 0.13 eV too high (12%). On SiC those of a C adatom over a second-layer C, which may not be the measured centre, were 2.01 eV too high (62%). Against 46 measured levels of main-group defects in bulk crystals, placed in the middle of such stacks' channels, HSE06 gave a value for 43, and was 0.13 eV off on average (7% of the gap). That missed our marks, but beat predicting no change between like cases. Against 24 measured levels of transition metals placed likewise, HSE06 was 0.18 eV off on average (13% of the gap). That passed our check. Against 9 measured levels in insulators, which are less surely assigned, HSE06 gave a value for 7, and was 0.54 eV off on average (8% of the insulator's calculated gap), mostly too low. That missed our marks, but beat predicting no change between like cases. Against 36 measured valence offsets at insulators, HSE06 was 0.73 eV off on average (36% of their size), mostly too low. That missed our marks, but beat predicting no change between like cases. HSE06's isotropic hyperfine couplings were a median of 22% from 9 measured ones. That missed our marks, but beat predicting no change between like cases. A 4×4 k-mesh moved r²SCAN's formation energies of seven defects by up to 0.03 eV (about 1%) in a stack on Si that is 12 Å wide, and a Si vacancy's by 0.18 eV (about 5%) in one of 11 Å. The search for forms had one round unless the method says two, and it can miss a lower one, above all in a glass. After one round, a harder search put some charge over 0.1 eV lower in r²SCAN in 18 of 70 random defects, by 0.55 eV on average (19% of those formation energies) and up to 1.3. After two, a third round did so in 8 of 50 others, by 0.47 eV on average (23% of those formation energies) and up to 1.0. A state with fewer than two unpaired electrons had our DFT code's light search for lower electronic states, and its standard one lowered none of 180 such states. In 139 defects, VASP's r²SCAN levels on the same structures differed by 0.02 eV on average (0.8% of the first layer's HSE06 gap). In 73 cases drawn at random, a wider search from another seed found a passivated form over 0.1 eV lower in r²SCAN for 21, by up to 3.44 eV (74% of its binding energy). In 69 cases, VASP's r²SCAN binding energy on the same structures differed by 0.03 eV on average (0.5%).", "notes": ["Bare: At a level outside the gap of Si₀.₇₅Ge₀.₂₅, one of the two charges would in time give its carrier to those bands. It stays at the defect here, since this thin cell's gap is wider or its own atoms hold it.", "With the passivant: None of the other charges that were tried gave HSE06 a deep level in that range. This cell can't show a shallow level."], "conventions": "Edges, levels and orbitals count from each functional's own valence edge of Si₀.₇₅Ge₀.₂₅, where that layer comes nearest to the bare defect. A built-in field makes that edge vary with depth, which moves any energy that changes the charge. A binding energy is what it takes to remove the passivant, and a reaction energy is negative where passivation gives energy off. A solid element has its r²SCAN structure, a dense k-mesh, and no spin unless it's Cr, Mn, Fe, Co or Ni. An energy at an edge or at mid-gap has the Fermi level there in Si₀.₇₅Ge₀.₂₅, and each defect in its lowest held charge. Atoms keep their numbers in the clean stack, added ones follow those, and z runs across the layers. Each near atom is at its periodic image nearest the defect, so a bond may cross the cell's edge. An IAO charge is an atom's charge in our DFT code's intrinsic atomic orbitals.", "band_edges_eV": {"HSE06": {"Si₀.₇₅Ge₀.₂₅": {"valence": 0.0, "conduction": 0.9}, "amorphous SiO₂": {"valence": -3.87, "conduction": 3.61}}, "HISS": {"Si₀.₇₅Ge₀.₂₅": {"valence": 0.0, "conduction": 1.16}, "amorphous SiO₂": {"valence": -4.39, "conduction": 4.16}}, "TASK": {"Si₀.₇₅Ge₀.₂₅": {"valence": 0.0, "conduction": 0.82}, "amorphous SiO₂": {"valence": -3.63, "conduction": 4.87}}, "r²SCAN": {"Si₀.₇₅Ge₀.₂₅": {"valence": 0.0, "conduction": 0.55}, "amorphous SiO₂": {"valence": -3.26, "conduction": 3.1}}, "G₀W₀ from HSE06, in the bulk crystal, on HSE06's scale, with no like correction to the defect's levels": {"known_error": "G₀W₀'s edges aren't shown to be better than the hybrids'. It has no vertex terms or vibrations, its gap of Si is 1.41 eV, or 26% over the 1.12 measured at room temperature, and a start from r²SCAN made seven crystals' gaps 6 to 15% narrower.", "Si₀.₇₅Ge₀.₂₅": {"valence": -0.55, "conduction": 0.61}}}, "reaction_energy_at_mid-gap_eV": {"exchanging atoms with N₂ molecules and Si": {"HSE06": -1.5, "HISS": -1.49, "r²SCAN": -1.54}}, "effect on the gap of Si₀.₇₅Ge₀.₂₅": {"bare, it has a deep level in the gap; with the passivant, it is neutral across the gap": ["HSE06", "HISS"], "bare, it is neutral across the gap; with the passivant, it is neutral across the gap": ["r²SCAN"]}, "lowest_held_charges_as_the_Fermi_level_rises_through_that_gap": {"bare": {"HSE06": ["0", "−1"], "HISS": ["+1", "0"], "TASK": ["0", "−1"], "r²SCAN": ["0"]}, "passivated": {"HSE06": ["0"], "HISS": ["0"], "r²SCAN": ["0"]}}, "charge_transition_levels_eV": {"bare": {"+1/0": {"HSE06": -0.03, "HISS": 0.03, "TASK": -0.25, "r²SCAN": -0.22}, "0/−1": {"HSE06": 0.89, "HISS": 1.21, "TASK": 0.78, "r²SCAN": 0.67}}, "passivated": "No deep level was found."}, "agreement_of_the_functionals": {"all_give_the_reaction_with_the_elements_one_sign": true, "all_give_one_effect_on_the_gap": false}, "bare_at_mid-gap_in_HSE06": [{"charge": "0", "net_spin_moment_mu_B": 1, "atoms": [{"atom": "Si2", "bonds_angstrom": {"Si10": 2.324, "Si5": 2.325, "Ge24": 2.339}, "bond_angles_degrees": [112.6, 113.3, 115.4], "iao_charge": -0.1, "iao_charge_in_the_clean_stack": 0.0}], "largest_move_of_a_host_atom_angstrom": {"within 5 Å": 0.07, "beyond": 0.04}, "hirshfeld_spins": {"Si2": 0.54}, "hyperfine_couplings_MHz": [{"atom": "Si2", "isotope": "Si-29", "isotropic": -243.6, "principal_values": [-383.8, -174.6, -172.6]}, {"atom": "Si21", "isotope": "Si-29", "isotropic": -37.5, "principal_values": [-45.4, -34.4, -32.6]}, {"atom": "Si16", "isotope": "Si-29", "isotropic": -28.3, "principal_values": [-35.6, -25.5, -23.9]}, {"atom": "Si5", "isotope": "Si-29", "isotropic": 9.9, "principal_values": [3.9, 12.3, 13.4]}], "localised_orbitals": [{"eV": -0.2, "spin": "up", "filling": 1.0, "share_on_the_near_atoms": 0.58, "largest_shares": {"Si2": 0.29}}, {"eV": 1.21, "spin": "down", "filling": 0.0, "share_on_the_near_atoms": 0.68, "largest_shares": {"Si2": 0.35}}], "included_correction_for_periodic_images_eV": 0.0}], "passivated_in_HSE06": [{"charge": "0", "net_spin_moment_mu_B": 0, "atoms": [{"atom": "N232", "bonds_angstrom": {"Si5": 1.795, "Si10": 1.795, "Ge24": 1.951}, "bond_angles_degrees": [116.4, 116.8, 122.6], "iao_charge": -0.98}], "new_bonds_angstrom": {"Si5–N232": 1.79, "Si10–N232": 1.8, "Ge24–N232": 1.95}, "largest_move_of_a_host_atom_angstrom": {"within 5 Å": 0.58, "beyond": 0.16}, "included_correction_for_periodic_images_eV": 0.0, "near_atoms_angstrom": {"N232": [0.0, 0.0, 0.0], "Si5": [0.76, -1.58, -0.38], "Si10": [0.78, 1.57, -0.39], "Ge24": [-1.31, 0.0, 1.45], "O198": [1.2, 1.57, -1.99], "O231": [1.22, -1.58, -1.98], "Si21": [2.49, 1.85, 1.3], "Si16": [2.5, -1.86, 1.29], "Si34": [-0.07, 0.01, 3.47], "O173": [-2.83, -1.84, -1.53], "Si18": [-2.82, 1.89, 1.48], "Si14": [-2.8, -1.9, 1.57], "O185": [0.06, -0.02, -3.76], "Si153": [0.41, 1.5, -3.42], "Si145": [0.45, -1.54, -3.42], "Si12": [-0.28, 3.79, -0.29], "Si6": [-0.35, -3.79, -0.26]}}], "charges_tried_and_not_held_with_the_passivant": {"HSE06": {"+1": "a hole lay in the stack's own filled states, wholly or in part"}, "r²SCAN": {"+1": "a hole lay in the stack's own filled states, wholly or in part", "−1": "an electron lay in the stack's own empty states, wholly or in part", "−2": "an electron lay in the stack's own empty states, wholly or in part"}}, "run_times": ["r²SCAN relaxation in our DFT code, 4 runs (230 to 231 atoms): 51 to 266 s each on 16 vCPUs (AMD EPYC, Intel Xeon).", "search of the defect's forms with the learned potential PET-MAD, 2 runs (230 atoms): 220 to 291 s each on 16 vCPUs (AMD EPYC, Intel Xeon).", "r²SCAN single point with a search for lower states in our DFT code, 4 runs (230 to 231 atoms): 155 to 314 s each on 16 vCPUs (AMD EPYC, Intel Xeon).", "r²SCAN rough single points on the proposed forms in our DFT code, 3 runs (230 atoms): 56 to 123 s each on 16 vCPUs (AMD EPYC 9755, Intel Xeon).", "HSE06 relaxation in our DFT code (231 atoms): 279 s on 16 vCPUs (AMD EPYC).", "HSE06 single point with a search for lower states in our DFT code, 4 runs (230 to 231 atoms): 30 to 35 s each on one H200.", "HSE06 relaxation in our DFT code, 3 runs (230 atoms): 16 to 23 s each on one H200.", "HISS single point with a search for lower states in our DFT code, 4 runs (230 to 231 atoms): 48 to 66 s each on one H200.", "TASK single point with a search for lower states in our DFT code, 4 runs (230 to 231 atoms): 118 to 446 s each on 16 vCPUs (AMD EPYC, Intel Xeon).", "r²SCAN relaxation in our DFT code, 8 runs (230 atoms): 12 to 23 s each on one H100.", "r²SCAN single point with a search for lower states in our DFT code (230 atoms): 11 s on one H100.", "HSE06 relaxation in our DFT code, 2 runs (230 atoms): 19 to 23 s each on one H100.", "HSE06 single point with a search for lower states in our DFT code (230 atoms): 34 s on one H100.", "HISS single point with a search for lower states in our DFT code (230 atoms): 58 s on one H100."]}